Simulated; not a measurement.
{"formula": "Ba3GaO5", "space_group": "I4/mcm", "property": "a calculation that gave no result", "of": {"calculation": "the vibrations' shifts with pressure"}, "method": {"name": "the vibrations' shifts with pressure, for the crystal as relaxed in r²SCAN", "program": "dft"}, "notes": ["The remaining notes are on the crystal's structure and ground state.", "r²SCAN can give a metal moments that are too large, or that the real one lacks, and can choose the wrong order."], "caution": "The crystal's structure or ground state is in some doubt; see the notes after the results.", "structure": {"cell": {"a": 7.233, "c": 11.838}, "sites": [["Ba", "4a", 0, 0, 0.25], ["Ba", "8h", 0.1745, 0.6745, 0], ["Ga", "4b", 0, 0.5, 0.25], ["O", "4c", 0, 0, 0], ["O", "16l", 0.1401, 0.6401, 0.3489]], "relaxed_in": "r²SCAN", "starting_structure": "a calculated one from the Alexandria database"}, "ground_state": {"method": "r²SCAN", "program": "dft", "energy_above_hull_meV_per_atom": 57, "magnetic_order": "ferromagnetic"}, "notes_on_the_results": {"notes": ["The force constants of the relaxed, squeezed and stretched cells couldn't all be had. The electrons, or their response, did not reach self-consistency.", "The remaining notes are on the crystal's structure and ground state.", "The crystal's carriers and moments are those of holes in its anions' p bands. A functional without exact exchange spreads such holes too far, and so can a hybrid on the same symmetric structure. A real crystal would probably trap them, on single anions or in bonds between two, and not be a magnetic metal."]}, "run_times": {"this_calculation": ["r²SCAN relaxation in a fixed cell, 5 runs (18 atoms, 7×7×7 k-mesh, spin-polarised): from 19 s (1 step) to 34 s (3 steps) on 16 vCPUs, summing to 2.3 min.", "r²SCAN finite-difference Γ-point phonons with their ground state, with its SCF unconverged, 2 runs (18 atoms, 7×7×7 k-mesh, spin-polarised): 27 to 45 min each on 16 vCPUs (AMD EPYC).", "Together these used 20 vCPU-hours."]}}